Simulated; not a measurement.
{"formula": "Y2MgPd5Zn2", "space_group": "P4/mbm", "property": "orbital make-up of the electronic states", "method": {"name": "r²SCAN, with Löwdin's projections of the states", "program": "our DFT code", "known_error": "In our tests on 61 crystals, our DFT code and VASP agreed within 0.05 eV on a centre and 1 point on a share nine times in ten, but another choice of orbitals often changes a share by 10 to 60% of itself, and typically moves a centre by 0.1 eV, or by 0.3 for an early metal's d and 0.7 for a metal's p."}, "notes": ["Our DFT code projects the states on free atoms' orbitals, made orthogonal by Löwdin's method, and our own script averages over energy, so counts and shares are approximate.", "A shell's centre is the mean energy of the middle 80% of its filled states, over all its element's atoms, and its marks are the means around their 10% and 90% points. Its count includes its share of the bonds, so a formally empty shell has one too.", "In our tests against measurement (in arXiv:1505.05245 and arXiv:2007.11150), r²SCAN put the d states of Zn and Cd 1.6 to 3.2 eV too high.", "Energies are from the Fermi level, and states are counted down to −12 eV, or −17 for Y 4d and Zn 3d. A shell may have gaps between its marks, so its centre is a mean and needn't be a level. Weight in a distant band can pull a mark far out, and the centre too.", "Densities of states are of both spins, and are converged to about 5%, except beside narrow peaks and in dips. Those at the Fermi level are averaged over about 0.1 eV, so beside a steep edge they take in its tail.", "The d shell of Y is wide enough to take in part of the neighbours' states, so its weight in the filled states and at the Fermi level can be too high."], "caution": "Some of these results are doubtful; see the notes after them.", "structure": {"cell": {"a": 9.671, "c": 3.756}, "sites": [["Y", "4g", 0.1764, 0.6764, 0], ["Mg", "2a", 0, 0, 0], ["Pd", "2c", 0, 0.5, 0.5], ["Pd", "8j", 0.0684, 0.2069, 0.5], ["Zn", "4g", 0.3791, 0.8791, 0]], "relaxed_in": "r²SCAN", "starting_structure": "a calculated one from the Alexandria database"}, "values": {"filled_shells": {"Y 4d": {"electrons_per_atom": 2.1, "centre_eV": -2.86, "lower_mark_eV": -5.7, "upper_mark_eV": -0.4}, "Pd 4d": {"electrons_per_atom": 9.4, "centre_eV": -3.31, "lower_mark_eV": -4.7, "upper_mark_eV": -2.1}, "Zn 3d": {"electrons_per_atom": 9.9, "centre_eV": -7.76, "lower_mark_eV": -7.9, "upper_mark_eV": -7.2}}, "states_at_the_fermi_level_per_eV_per_atom": 0.44, "mean_states_per_eV_per_atom_in_ranges_from_the_fermi_level": {"−1.5 to 0 eV": 0.35, "−0.3 to 0 eV": 0.37, "0 to 0.3 eV": 0.49, "0 to 1.5 eV": 0.6}, "shares_at_the_fermi_level_percent": {"Y 4d": 35, "Pd 4d": 22, "Zn 3d": 1, "the rest": 43}, "states_at_the_fermi_level_per_eV_per_atom_of_its_element": {"Y 4d": 0.76, "Pd 4d": 0.19, "Zn 3d": 0.011}}, "ground_state": {"method": "r²SCAN", "program": "our DFT code", "energy_above_hull_meV_per_atom": 75, "magnetic_order": "none"}, "notes_on_the_results": {"notes": ["Within 1.5 eV of the Fermi level the density of states, per eV and atom and averaged over about 0.1 eV, is highest (0.71) at +1.20 eV. Within 1.5 eV of the Fermi level it is lowest (0.26) at −0.35 eV.", "The rest of the states lies in shells that aren't named, such as most elements' outer s, or in no orbital, as between the atoms. At the Fermi level it is so large that the named shells are a poor description. Most metals' empty p shells aren't projected on, so their neighbours' counts and shares take in part of that weight."]}, "run_times": {"this_property": ["Our DFT code, r²SCAN single point with density of states (20 atoms, 160 k-points, 882-point k-mesh for the density of states): 83 s on 16 vCPUs (Intel Xeon)."]}}